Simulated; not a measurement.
{"formula": "Sr2YUO6", "space_group": "P2_1/c", "property": "band gap", "method": {"name": "HSE06, without phonons or spin–orbit coupling", "program": "dft", "known_error": "We have no test on such magnets, and in our tests on four magnetic dioxides of actinides HSE06 missed the measured gap by 0.3 eV on average."}, "notes": ["Spin–orbit coupling, which is left out, splits a partly filled f shell, and may change this gap markedly.", "Coordinates of k are in the reciprocal axes of the conventional cell.", "The remaining notes are on the crystal's structure and ground state.", "The ground state's moments on uranium are the spins alone, without the orbital moments that spin–orbit coupling brings. The real moments on uranium, and their order, may be quite different, or they may vanish.", "r²SCAN+U can choose the wrong magnetic order, or give one to a crystal that really has none."], "caution": "The crystal's structure or ground state is in some doubt; see the notes after the results.", "structure": {"cell": {"a": 5.951, "b": 6.084, "c": 10.366, "beta": 125.07}, "sites": [["Sr", "4e", 0.2609, 0.0444, 0.7493], ["Y", "2a", 0, 0, 0], ["U", "2d", 0.5, 0, 0.5], ["O", "4e", 0.1564, 0.038, 0.2564], ["O", "4e", 0.2606, 0.6978, 0.0511], ["O", "4e", 0.3589, 0.2106, 0.0557]], "relaxed_in": "r²SCAN+U (U = 1 eV on uranium)", "starting_structure": "a calculated one from the Alexandria database"}, "values": {"band_gap_eV": 3.96, "gap_type": "direct", "valence_top_at": "zone-boundary point k = (0, 0.5, 0.5)", "conduction_bottom_at": "zone-boundary point k = (0, 0.5, 0.5)", "least_direct_gap_eV": 3.96, "band_gap_with_spin_orbit_eV": null, "sizes_of_the_largest_moments_within_atomic_spheres_μB": {"U": 0.88}}, "ground_state": {"method": "r²SCAN+U", "program": "dft", "energy_above_hull_meV_per_atom": 0, "band_gap_eV": 2.7, "band_gap_with_spin_orbit_eV": 2.48, "magnetic_order": "ferromagnetic", "kind_of_order_is_decided_in_this_method": false}, "notes_on_the_results": {"notes": ["Both edges belong to the majority spin.", "The valence bands are as high at Γ, to within 0.01 eV.", "HSE06 with spin–orbit coupling isn't set up here for magnets. The change that the coupling makes in r²SCAN+U would leave a gap of 3.73 eV, but what it does to this partly filled shell there needn't hold in HSE06.", "The remaining notes are on the crystal's structure and ground state.", "The magnetic order is undecided, since the lowest states are too close to rank with confidence.", "The gap depends on the order: in r²SCAN+U and on the same k-points, another state, with opposed spins and no net moment, has a gap that is 0.12 eV wider."]}, "run_times": {"this_property": ["HSE06 single point with band energies, 2 runs (20 atoms, 24 k-points, bands at 4 k-points, spin-polarised): 5.8 to 6.4 min each on 16 vCPUs (Intel Xeon).", "PBEsol+U single point, 2 runs (20 atoms, 8 k-points, spin-polarised): 17 to 20 s each on 4 vCPUs (Intel Xeon).", "PBEsol+U search for the lowest filling of the orbitals (20 atoms, 8 k-points, spin-polarised, light settings): 2.5 min on 4 vCPUs (Intel Xeon).", "Together these used 3.5 vCPU-hours."]}}